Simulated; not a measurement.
{"formula": "HoErO2Se", "space_group": "P2_1/m", "property": "band gap", "method": {"name": "HSE06, without phonons or spin–orbit coupling", "program": "our DFT code", "known_error": "In our tests on six semiconductors with 4f electrons in the core, HSE06's gap was narrower than the measured one, mostly an edge of absorption, by 0.35 eV on average and by up to 0.6."}, "notes": ["HSE06's band edges were sought on its k-mesh, at points where the ground state's bands lie at or near their edges, and where its own levels pointed to a narrower gap. So a place that symmetry doesn't fix is usually taken from those bands, and is only rough.", "Real 4f levels can lie within the gap, and absorb light below it.", "Coordinates of k are in the reciprocal axes of the conventional cell.", "The remaining notes are on the crystal's structure and ground state.", "Ho and Er are calculated as trivalent, with their 4f electrons held in the core, so those moments and levels are left out. Their PAW files are pslibrary's, regenerated with an added f projector that was set by agreement with VASP."], "values": {"band_gap_eV": 3.79, "gap_type": "indirect", "valence_top_at": "near k = (0.27, 0, −0.22)", "conduction_bottom_at": "zone-boundary point k = (0.5, 0, 0)", "least_direct_gap_eV": 3.82, "least_direct_gap_at": "zone-boundary point k = (0.5, 0, 0)"}, "structure": {"cell": {"a": 6.376, "b": 3.953, "c": 7.473, "beta": 106.95}, "sites": [["Ho", "2e", 0.1799, 0.25, 0.4237], ["Er", "2e", 0.1764, 0.25, 0.9157], ["O", "2e", 0.9796, 0.25, 0.6232], ["O", "2e", 0.9884, 0.25, 0.1192], ["Se", "2e", 0.5456, 0.25, 0.2599]], "relaxed_in": "r²SCAN", "starting_structure": "a calculated one from the Alexandria database"}, "ground_state": {"method": "r²SCAN", "program": "our DFT code", "energy_above_hull_meV_per_atom": 1, "band_gap_eV": 3.31, "magnetic_order_without_4f_moments": "none"}, "run_times": {"this_property": ["Our DFT code, HSE06 single point with band energies (10 atoms, 45 k-points, bands at 8 k-points): 71 s on 16 vCPUs (AMD EPYC)."]}}